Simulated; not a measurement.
{"formula": "BaCu4S3", "space_group": "Pnma", "property": "effective masses", "method": {"name": "r²SCAN without spin–orbit coupling or phonons, as the bare bands' conductivity masses, averaged over each edge's carriers at 300 K", "program": "The DFT code and BoltzTraP2 26.3.1"}, "notes": ["A carrier's mass is the harmonic mean over directions.", "The distance to the next band is the least at one k-point, among the states within 0.1 eV of the edge.", "The remaining notes are on the crystal's structure and ground state.", "r²SCAN puts Cu's and Ag's filled d levels too high, so such a compound's gap is typically 0.6 to 1.1 eV too narrow, and can close."], "caution": "Some of these results are doubtful; see the notes after them.", "structure": {"cell": {"a": 10.302, "b": 4.007, "c": 14.156}, "sites": [["Ba", "4c", 0.2446, 0.25, 0.0004], ["Cu", "4c", 0.0344, 0.25, 0.3587], ["Cu", "4c", 0.185, 0.25, 0.748], ["Cu", "4c", 0.4355, 0.25, 0.7528], ["Cu", "4c", 0.4684, 0.25, 0.3496], ["S", "4c", 0.0599, 0.25, 0.6105], ["S", "4c", 0.248, 0.25, 0.3144], ["S", "4c", 0.4492, 0.25, 0.5983]], "relaxed_in": "r²SCAN", "starting_structure": "a measured one from the Crystallography Open Database"}, "values": {"electron_mass_mₑ": 0.58, "electron_masses_by_direction_mₑ": {"along a": 0.5, "along b": 0.57, "along c": 0.69}, "electron_density_of_states_mass_mₑ": 0.59, "effective_density_of_conduction_states_at_300_K_per_cm3": 1.1e+19, "conduction_bottom_at": "Γ", "distance_to_the_next_conduction_band_eV": 0.26, "hole_mass_mₑ": 0.63, "hole_masses_by_direction_mₑ": {"along b": 0.28, "along a": 1.3, "along c": 2.7}, "hole_density_of_states_mass_mₑ": 0.91, "effective_density_of_valence_states_at_300_K_per_cm3": 2.2e+19, "valence_top_at": "Γ", "distance_to_the_next_valence_band_eV": 0.0}, "ground_state": {"method": "r²SCAN", "program": "dft", "energy_above_hull_meV_per_atom": 10, "magnetic_order": "none"}, "notes_on_the_results": {"notes": ["The gap of these bands, 0.94 eV, is well under HSE06's with spin–orbit coupling, 1.67, so a light band's mass is probably too light.", "The remaining notes are on the crystal's structure and ground state.", "The crystal's relaxation moved far from the starting structure.", "Its cell's c ends 7% longer than in the measured structure from which it began, which is beyond the usual error."], "on_the_method": {"known_error": "These bands' gap is far from HSE06's, which our tests don't cover, and a light band's mass can then be off by a factor of two or more."}}, "run_times": {"this_property": ["r²SCAN single point with band energies, 6 runs (32 atoms, 48 k-points): from 19 s (bands at 27 k-points) to 2.4 min (bands at 320 k-points) on 16 vCPUs (AMD EPYC), summing to 7.7 min.", "BoltzTraP2, band interpolation and Boltzmann transport (32 atoms, 12 bands, 628 irreducible k-points): 9 s on 4 vCPUs (AMD EPYC).", "Together these used 2.1 vCPU-hours."]}}